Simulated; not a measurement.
{"formula": "ZnS", "space_group": "P6_3mc", "property": "Seebeck coefficient against doping and temperature", "of": {"carriers": "electrons"}, "method": {"name": "Boltzmann equation at a constant relaxation time, on HSE06's bands with spin–orbit coupling, as our own script fitted them to its levels and r²SCAN's", "program": "The DFT code and BoltzTraP2 26.3.1", "known_error": "In our only tests with gaps over 1 eV in r²SCAN, on three oxides and TiCoSb, whose gaps reach 2.2 eV, it fell short of all 14 measured coefficients, typically by a third. Our checks add no k-points between the lines that a note describes, so a value can occasionally be off by several times what they show, above all where many bands cross near an edge, as in a supercell."}, "notes": ["Each mass is that of one parabolic band with as many electrons and the same conductivity or Seebeck coefficient.", "The values without an axis are for grains of all orientations side by side.", "While one sign of carrier conducts, the coefficient depends on how the relaxation time changes with energy, and not on its length. The second set of values has scattering in proportion to the density of states, which in doped crystals missed measurements by more, nearly always falling short, and sometimes had the wrong sign.", "The highest power factor is sought among the dopings of 10¹⁷ to 10²¹ per cm³ that give the coefficient the carriers' own sign, and leave the Fermi level within 0.5 eV of the gap.", "Doping only moves the Fermi level in the static crystal's bands, which is crude at 10²¹ per cm³. Phonon drag and polarons are left out, and whether the crystal can be so doped or so heated isn't calculated.", "The remaining notes are on the crystal's structure and ground state.", "The gap in r²SCAN is typically 20 to 30% too narrow, by our tests."], "structure": {"cell": {"a": 3.81, "c": 43.577}, "sites": [["Zn", "2a", 0, 0, 0], ["Zn", "2a", 0, 0, 0.2142], ["Zn", "2b", "1/3", "2/3", 0.0714], ["Zn", "2b", "1/3", "2/3", 0.2856], ["Zn", "2b", "1/3", "2/3", 0.4286], ["Zn", "2b", "1/3", "2/3", 0.6428], ["Zn", "2b", "1/3", "2/3", 0.8571], ["S", "2a", 0, 0, 0.0535], ["S", "2a", 0, 0, 0.2677], ["S", "2b", "1/3", "2/3", 0.1249], ["S", "2b", "1/3", "2/3", 0.3391], ["S", "2b", "1/3", "2/3", 0.4821], ["S", "2b", "1/3", "2/3", 0.6963], ["S", "2b", "1/3", "2/3", 0.9107]], "relaxed_in": "r²SCAN", "starting_structure": "a calculated one from the Materials Project"}, "values": {"net_doping_per_cm3": [1e+18, 1e+19, 1e+20, 1e+21], "seebeck_coefficient_microvolt_per_K": {"300 K": [-290, -117, -28, null], "600 K": [-378, -190, -58, null], "900 K": [-431, -239, -85, null]}, "seebeck_coefficient_with_scattering_by_density_of_states_microvolt_per_K": {"300 K": [-245, -82, -12, null], "600 K": [-329, -145, -27, null], "900 K": [-379, -188, -44, null]}, "seebeck_coefficient_by_axis_microvolt_per_K": {"a": {"300 K": [-290, -118, -31, null], "600 K": [-380, -192, -61, null], "900 K": [-434, -242, -89, null]}, "c": {"300 K": [null, null, null, null], "600 K": [null, null, null, null], "900 K": [null, null, null, null]}}, "conductivity_over_relaxation_time_1e18_per_ohm_m_s": {"300 K": [0.13, 1.3, 10, null], "600 K": [0.13, 1.2, 10, null], "900 K": [0.12, 1.2, 10, null]}, "conductivity_over_relaxation_time_by_axis_1e18_per_ohm_m_s": {"a": {"300 K": [0.13, 1.3, 11, null], "600 K": [0.13, 1.2, 11, null], "900 K": [0.12, 1.2, 10, null]}, "c": {"300 K": [null, null, null, null], "600 K": [null, null, null, null], "900 K": [null, null, null, null]}}, "fermi_level_above_the_conduction_band_bottom_eV": {"300 K": [-0.02, 0.07, 0.34, null], "600 K": [-0.1, 0.05, 0.34, null], "900 K": [-0.2, 0.0, 0.32, null]}, "conductivity_mass_in_electron_masses": {"300 K": [0.21, 0.22, 0.27, null], "600 K": [0.22, 0.23, 0.28, null], "900 K": [0.23, 0.24, 0.28, null]}, "seebeck_mass_in_electron_masses": {"300 K": [0.2, 0.2, 0.2, null], "600 K": [0.2, 0.2, 0.21, null], "900 K": [0.21, 0.21, 0.21, null]}, "highest_power_factor_over_relaxation_time_1e10_W_per_m_K2_s": {"300 K": 1.8, "600 K": 4.8, "900 K": 8.3}, "doping_at_that_power_factor_per_cm3": {"300 K": 7e+18, "600 K": 2e+19, "900 K": 4e+19}, "seebeck_coefficient_at_that_power_factor_microvolt_per_K": {"300 K": -137, "600 K": -141, "900 K": -145}, "gap_of_these_bands_eV": 3.36}, "ground_state": {"method": "r²SCAN", "program": "dft", "energy_above_hull_meV_per_atom": 0, "magnetic_order": "none"}, "notes_on_the_results": {"notes": ["The bands are r²SCAN's, corrected by a fit to HSE06's own levels at 34 k-points. Near the edges the fit misses a point that is left out of it by about 2 meV, on average.", "The bands have a gap of 3.36 eV, against a gap of 2.69 eV in r²SCAN with spin–orbit coupling.", "The sums count the calculated bands' states within 1.2 eV of the band edges, with BoltzTraP2's limit on the Fermi function's argument (fd._FD_XMAX) set to 60. For the second set, our script finds the mean squared velocity at each energy in bins of 0.005 meV, on up to eight randomly shifted k-meshes.", "BoltzTraP2 interpolated the bands from 159 k-points that symmetry leaves distinct, and misses further points near the edges by about 2 meV. The crystal's lattice planes lie up to 43.6 Å apart, so each k-point near a band edge was put on a line of 16 across the zone, at right angles to those planes. As a check, the sums were repeated with lines of half as many, and with a Fourier series that is smoother from one line to the next, each time with other random shifts. That changes the given tables of Seebeck coefficients and conductivities by 5% or less, with a coefficient's size taken as at least 86 μV/K and at most 500. Any that it changes by over 5%, or doesn't give, is null, as is an axis's coefficient wherever its conductivity is. So is any mass or power factor that rests on one, or itself changes by over 10%, or whose best doping isn't settled.", "A Seebeck coefficient is also null where the Fermi level would lie over 0.5 eV beyond the gap, which wasn't calculated."]}, "run_times": {"this_property": ["r²SCAN+SOC single point with band energies, 5 runs (28 atoms, 36 k-points): from 20 s (bands at 5 k-points) to 2.3 min (bands at 11 k-points) on 16 vCPUs, summing to 5.2 min.", "Gaussian-process model of a hybrid's correction to the bands, 3 runs: 1 to 2 s each on 4 vCPUs (Intel Xeon), summing to 4 s.", "HSE06+SOC single point with band energies, 5 runs (28 atoms, 25 k-points, light settings): from 9.6 min (bands at 6 k-points) to 15 min (bands at 5 k-points) on 16 vCPUs (AMD EPYC), summing to 58 min.", "r²SCAN+SOC single point with band energies, 3 runs (28 atoms, 36 k-points): from 3.4 min (bands at 42 k-points) to 4.8 min (bands at 43 k-points) on 16 vCPUs (Intel Xeon), summing to 12 min.", "BoltzTraP2, band interpolation and Boltzmann transport, 3 runs (28 atoms, 78 bands): from 2.5 min (91 irreducible k-points) to 7.2 min (159 irreducible k-points) on 4 vCPUs (AMD EPYC), summing to 14 min.", "Together these used 21 vCPU-hours."]}}